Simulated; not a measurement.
{"film": "Mo5Si3", "face": "Mo₅Si₃(110)", "precursor": "MoBr4", "co_reactants": ["SiHCl3", "H2"], "about": "A calculated cycle of thermal atomic layer deposition (ALD), in growth on one face of the film itself, so it says nothing of nucleation on another material. Its values are calculated, and use a measurement only where they say so. The precursor and the process may never have been tried, and volatility wasn't calculated. * marks an adsorbed species, (g) a gas and (s) a solid. Formulas show which atoms are joined, and no multiple bonds.", "caveat": "In rev-vdW-DF2's tests of this slab with Cl, CO and an adatom, a finer k-mesh than the energies' moved an energy of adsorption by up to 0.01 eV (0.7%), a wider cell (where the site was the same) by 0.010 eV (0.5%), and more held layers by 0.11 eV (5.8%), where the percentages are of those energies' mean size.", "series": ["Thermal ALD on Mo₅Si₃(110) with SiHCl3 and then H2, in which the metal's precursor changes", "Thermal ALD on Mo₅Si₃(110) from MoBr4, in which the co-reactant changes", "Thermal ALD from MoBr4 and SiHCl3 and then H2, in which the film or its face changes"], "conditions": "MoBr4 at 10 Pa for 2 s, then SiHCl3 at 100 Pa for 10 s, then H2 at 100 Pa for 10 s, each followed by 5 s in vacuum.", "method": {"slab": "The slab was cut from the crystal at rev-vdW-DF2's lattice (a = 9.661, c = 4.905 Å), and is 6.8 Å thick, with its lowest 39% of atoms held and Si outermost. In rev-vdW-DF2 it had the lowest surface energy of 18 endings of 3 low-index faces that aren't polar, each in its smallest cell, at chemical potentials midway between those of the film's equilibria with its two neighbouring solids.", "dft": "Plane-wave PAW DFT in our DFT code. Each adsorbed fragment and each step was calculated alone on a slab about 11 to 14 Å wide. Learned potentials proposed poses and paths, and rev-vdW-DF2 gave the structures and the adsorbates' harmonic vibrations. r²SCAN+rVV10, optB88-vdW and RPBE are single points on those. optB88-vdW is close kin to rev-vdW-DF2, so their agreement shows little. RPBE has no dispersion, and can leave a molecule unbound on those structures, which acts as a false barrier to its landing, so its kinetics means little for bulky precursors.", "network": "The steps were listed by rule: the loss of each ligand, the scissions of small fragments, chosen transfers of H and of ligands, and the ways to volatile products. A step outside that list may be faster. A metal complex or silane that any of our cycles doses is taken only in the pose in which it lands, even where a step makes it on the face. Some have a form that is lower by 0.2 to about 2 eV, so such a step can be far too slow.", "rates": "Harmonic transition-state theory, on the adsorbates' own modes less a saddle's lowest, with those under 50 cm⁻¹ raised to that, and ideal gases with their full entropy. There's no tunnelling, and equivalent paths count once. Diffusion and a molecule's landing in its adsorbed state are assumed to have no barrier. An atom joins or leaves a solid, with no barrier, as a bare adatom. On a flat face a lone one usually lies well above the solid, so the last ligand may leave more easily at a real step or island. A metal atom can also do so with one of the face's O, as at a kink, and in a further run with one halogen. Either can give etching, which may or may not be real. Where DFT's layers of a compound film's own elements, or of Al or Zn, gather into islands, atoms also pass straight between those and the solids, which can speed etching as well as growth, though a step's values are a lone adatom's. Other atoms first have to leave theirs.", "simulation": "Our own mean-field rate equations, with 15 sites a nm² and nothing fitted to measurements, ran from the clean face for up to 100 cycles. Residues can go on building up for thousands, so even a growth that isn't marked as still changing may later fall, or stop. By-products never return, one with a metal, Si or B but no C or H leaves no faster than its vapour pressure in that functional allows (where it isn't also a reactant, and the calculated solids and 100 Pa of O2 can make it up; RPBE's is often many powers of ten above the others', and can give false etching), and the face keeps its structure. In a cycle, residues stay on top and block the face, and a solid that their chemical potentials favour is only noted. The precursor was also run by itself, on the steps that all its cycles on this face share, and once more with its metal's carbides, nitrides, oxides and phosphides free to grow and one atomic layer of the film within reach. Any carbon of its own can also become graphite, with no barrier, in a third such run, and in no other. In those three its own O, and its N except on a nitride, are crowded as its other fragments are. No other solid has a surface of its own, so the model can miss the growth of an oxide that ends a real window. The cycles ended sooner only where they repeated exactly, or were very slow to integrate. Any others are marked as still changing if their deposit varied by over 5% plus 0.005 atoms a nm² in the last 30, unless they swing. A swing's mean can depend on the time steps. The metal and each calculated compound of the film's two elements can grow, with no barrier to nucleation or to mixing, though a bare metal atom reaches a compound only through its pure solid, and one atomic layer of the earlier film can react in each cycle, or in the whole of a reactant's run by itself. Many windows rest on that depth. Si or B that nothing takes up stays adsorbed, so its dose limits itself by assumption. Bare foreign adatoms that are under 1e-20 a site name no solid, unless the face also holds islands of them, or bare carbon chains.", "crowding": "A fragment's binding weakens as in DFT's layers of it, or of one with the same two or more atoms other than H, and steeply beyond the densest, which a small cell can make too sharp for a large ligand. Any other, and NH3, is raised by the layer's spreading pressure times its van der Waals footprint, and if it's volatile by at most its binding. Any attraction in DFT's layers is left out, unless single atoms gather into islands. A gas with a calculated vapour pressure counts as volatile above 1e-4 Pa, a sharp switch that can itself start or stop the growth. Only this cycle's own layers lend their curves, so another cycle on this face may crowd the same fragment differently. A molecule that may lie on top of the layer takes almost no room, so one that evaporates slowly can pile up past a layer. A metal complex's saddle is raised as its reactants are, and any other by the mean of its two sides. There are no hydrogen bonds between unlike species, so NH3 and H2O are hindered too much. In 5678 of our rev-vdW-DF2 calculations of a fragment or a saddle in a layer of another, made after this rule was chosen, the mean rise was 0.52 eV, and 0.80 eV by this rule, whose mean error was 0.50 eV (77% of the rises' mean size). 40% of those layers were of O, CO, Cl or F, and 75% on pure metals. A full layer can jam, since a step's products need their whole size in it, which can give a false lack of growth. Growth can be very sensitive to those sizes: making one residue 7% smaller cut one cycle's a hundredfold, and giving fragments that differ only in H their own sizes, in place of one, moved some onsets by over 200 K, in several functionals alike. The model also assumes that H crowds only H, that bare metal atoms crowd only each other, that a co-reactant's own O, N, halogen, Si, B, Al or Zn species crowd only each other (but for O beside a halide or oxide precursor), and that all the rest crowd each other. In DFT's layers those groups do crowd each other. The assumption stands in for a real layer's defects and for reactions on top of it, so the groups' amounts can add up to more than a real face holds. One further run has a single group."}, "checks_against_measurements": ["This model missed our pass mark against published processes (70% of each outcome right, and temperatures within 50 K, better than guessing their median and 75% in order). So did an earlier version, whose cases guided its changes. It ran at its own doses, on flat faces, and is fitted to no case, but wasn't built blind to any. Growth counted, self-limited or not, at any temperature that the paper tried, unless one foreign solid stayed favoured. The figures are rev-vdW-DF2's. Its new cases are too few for a pass. Of 6 processes that grew the metal, it grew it in 3, but all of those are just old cases with one more dose. In 6 that grew an oxide or a nitride, it grew no metal, but nothing else either. For 7 precursors, its temperatures of decomposition were a mean 219 K from the published ones (42% of the absolute temperature; +162 K with its sign), or 120 K (23%; +40 K) if their carbon can become graphite, against 85 K for guessing their median. Many of the published ones are only upper bounds, and one is disputed. On the old cases, which are no test of the changes, it grew the metal in 19 of the 24 that did (RPBE in 4, and rev-vdW-DF2 in 2 if every adsorbate crowds every other), and wrongly in 3 of the 11 that didn't. It was off by 78 K (16%; +58 K) in 18 lowest reported temperatures of growth, against 47 K for guessing, and by 267 K (50%; +255 K) in 8 of decomposition, or 126 K (24%; +37 K) with graphite, against 86 K. Temperatures outside 50 to 650 °C count as those ends, and without graphite 9 of the 15 precursors didn't decompose below 650 °C. Most of the processes that grew the metal burn the ligands of Ru, Rh or Ir, and none confirms the model's growth from a chloride, or of a silicide or an aluminide.", "The model also missed our pass mark on published processes for Co, Cu, Ni, Pt, W and four nitrides, with no silicide or aluminide among them. They were listed beforehand, but the model was then changed after runs on closely related cycles, and a few weren't calculated. In rev-vdW-DF2 it grew the metal in 13 of 15 that did (7 if every adsorbate crowds every other, and 4 in RPBE), though two of those were only a Cu precursor's own decomposition. The count stayed at 13 until more of nitrogen's steps were added, which made it 14, but that came after these results had been seen, so the gain is no test. It grew the metal in just 2 of 12 more that had been set aside as poorer tests. It grew a conducting nitride in 2 of 10 that did, and only from 450 °C. Of 28 that gave an oxide, another nitride or nothing, it wrongly grew the conductor in 11 (4 with that crowding), and nothing in 14. With O₂ or O₃ as the only co-reactant, all 12 processes of Co, Cu, Ni and W really gave oxides, but it gave the metal in 7. It was off by a mean 122 K (23% of the absolute temperature; +89 K with its sign) in 11 lowest reported temperatures of growth, most of all on the nitrides, against 79 K for guessing their median. In 11 temperatures of decomposition, many only bounds and none on Cu or Ni, it was off by 264 K (51%; +264 K), or 135 K (26%; +84 K) with graphite, against 66 K. Those figures count as 650 °C the 2 that didn't grow below that, and the 7 that didn't decompose (1 with graphite).", "Against the tabulated enthalpies of 26 whole reactions of 12 precursors (halides, carbonyls and RuO₄), for each molecule of precursor, the mean absolute error was 1.57 eV (47% of the mean size) in rev-vdW-DF2, 1.59 (47%) in r²SCAN+rVV10, 1.94 (57%) in optB88-vdW and 1.76 (52%) in RPBE. Every one was too far uphill in every method, so the methods' spread doesn't show this error. VASP repeated three of them in all but RPBE, and was a further 0.05 to 0.36 eV uphill (2% to 13% of the error). In rev-vdW-DF2, 93 differences between them of over 0.3 eV (5.1 on average) were 15% off, and 95% had the right sign. So rev-vdW-DF2 missed our pass mark (0.5 eV and 15%). For 3 that burn two precursors' ligands, the mean absolute error was 5.53 eV (8.9% of the mean size) in rev-vdW-DF2, 4.46 (7.1%) in r²SCAN+rVV10, 5.67 (9.1%) in optB88-vdW and 4.88 (7.8%) in RPBE. So rev-vdW-DF2 missed our pass mark (the same).", "Against 15 barriers of small molecules on Ru, Rh, Ir and NiAl, derived from measurements (three are those of functionals that match molecular beams, one of them RPBE), the mean absolute error was 0.41 eV (46% of the mean size) in rev-vdW-DF2, 0.50 (55%) in r²SCAN+rVV10, 0.35 (39%) in optB88-vdW and 0.16 (18%) in RPBE. On average rev-vdW-DF2 put the 7 from the gas 0.56 eV (77%) too low, the 5 splittings on the surface 0.29 eV (31%) too low and the 3 recombinations 0.28 eV (22%) too high. In rev-vdW-DF2, 29 differences between them of over 0.2 eV (0.87 on average) were 58% off, and 86% had the right sign. So rev-vdW-DF2 missed our pass mark (0.2 eV and 25%, with differences under 50% off and 85% right in sign). RPBE met it. Trends between faces are barely tested. No measured case had a halogen, a precursor or a large ligand, or was on Mo or a silicide.", "Against 9 binding energies of H, O and small molecules on Ru, Rh and Ir, derived from measurements, the mean absolute error was 0.33 eV (29% of the mean size) in rev-vdW-DF2, 0.49 (43%) in r²SCAN+rVV10, 0.33 (29%) in optB88-vdW and 0.29 (25%) in RPBE. In rev-vdW-DF2, all of them were too strong. RPBE's error is mostly that of NH₃ and two alkanes, which it binds too weakly or not at all. In rev-vdW-DF2, 7 differences between them of over 0.2 eV (0.61 on average) were 25% off, and 100% had the right sign. So rev-vdW-DF2 missed our pass mark (0.2 eV and 25%, with differences under 50% off and 85% right in sign). Trends between faces are barely tested. No measured case had a halogen, a precursor or a large ligand, or was on Mo or a compound."], "this_network": {"fragments": 48, "steps": {"with a saddle": 59, "with no saddle on their lowest proposed path": 4, "with an estimated top": 4, "dropped, since a fragment of theirs falls apart by itself": 2}, "layers": 8}, "how_steps_are_given": "Each functional's list is the reaction energy and the barrier (electronic, in eV), and log10 of the rate constant per second at 200, 300 and 400 °C. All are for the bare face, and count from reactants that lie apart, so crowding changes them. A rate is the constant times each reactant's coverage, and a landing's is for one site at its dose's pressure. The bonds and the prefactor are rev-vdW-DF2's, and the prefactor goes with the electronic barrier at 300 °C. The lists of fastest steps rank only scissions, chosen transfers and desorption, and not additions or most other reverse steps, which may be faster.", "cycle": {"simulation": "rev-vdW-DF2's at 425 °C", "outcome": "self-limited growth, off the film's composition", "its last cycle's balance for each Mo atom, to two figures, without traces but with side reactions, which an endless supply of gas can make huge": "1.1 MoBr4(g) + 2 SiHCl3(g) + 1.5 H2(g) → 0.29 Mo3Si(s) + 0.12 Mo(s) + 0.069 MoBr3(g) + 1.6 SiCl2(g) + 0.82 Br2(g) + 2.4 HBr(g) + 2.6 HCl(g)", "doubt": "For its gases to leave at 425 °C, the model's crowding has to weaken their binding: Br2's by at least 2.1 eV. On a real face they may stay, or react in another way.", "route": "One closed route along that cycle's net flows, for one unit of Mo3Si. Others run beside it, so its net reaction needn't be the balance. This route uses up Mo3Si in the dose of SiHCl3, unlike the simulated dose as a whole, which gains it.", "net": {"reaction": "3 MoBr4(g) + SiHCl3(g) + 11/2 H2(g) → Mo3Si(s) + 3/2 Br2(g) + 9 HBr(g) + 3 HCl(g)", "electronic energy, and free energy at 200, 300 and 400 °C with each gas at 1 bar, in eV": {"rev-vdW-DF2": [4.77, 2.3, 1.81, 1.34], "r²SCAN+rVV10": [6.24, 3.77, 3.28, 2.81], "optB88-vdW": [6.04, 3.57, 3.08, 2.61], "RPBE": [5.45, 2.98, 2.49, 2.02]}, "agreement": "The functionals agree on the sign at 300 °C, where they differ by up to 1.47 eV, or 55% of its mean size.", "by_other_methods": {"about": "Enthalpy at 298 K, partly from measurement. The gases and the solid's free atoms are in each method, in Gaussians, with rev-vdW-DF2's vibrations. The atoms condense by their elements' measured enthalpies of sublimation (CRC Handbook, 2000), and a compound forms from its elements in rev-vdW-DF2. It has no spin–orbit coupling, whose lowering of a heavy atom would put deposition further downhill. No rate or simulation uses it. Against the tabulated enthalpies of 12 reductions of gaseous halides and oxides by H₂, the mean absolute error was 0.46 eV (20% of the mean size) in ωB97M-V, 0.55 (23%) in ωB97M(2) and 0.35 (15%) in CCSD(T). So ωB97M-V missed our pass mark (0.5 eV and 15%). On the 26 reactions by which the slabs' methods were checked, the mean absolute error was 0.72 eV (21% of the mean size) in ωB97M-V, 0.85 (25%) in ωB97M(2) and 0.32 (9.4%) in CCSD(T). On the 3 that burn ligands, the mean absolute error was 1.68 eV (2.7% of the mean size) in ωB97M-V, 1.68 (2.7%) in ωB97M(2) and 0.32 (2.1%) in CCSD(T) (on the 1 that gave a value). No scored case had Rh or Ir.", "enthalpy_at_25_°C_eV": {"CCSD(T)": 2.08, "ωB97M-V": 1.69, "ωB97M(2)": 3.05}}}, "doses": [{"dose": "MoBr4", "sum": "3 MoBr4(g) → 3 MoBr3* + 3/2 Br2(g)", "steps": [{"step": "MoBr4(g) → MoBr4*", "times": "3", "rev-vdW-DF2": [-3.17, 0.0, 3.6, 3.6, 3.5], "r²SCAN+rVV10": [-3.04, 0.0, 3.6, 3.6, 3.5], "optB88-vdW": [-3.13, 0.0, 3.6, 3.6, 3.5], "RPBE": [-1.44, 0.0, 3.6, 3.6, 3.5]}, {"step": "MoBr4* → MoBr3* + Br*, with no saddle by assumption", "times": "3", "note": "Many starts of MoBr4* fell apart as they relaxed on the learned potential PET-MAD, so the simulation lets it split and rejoin with no saddle, beside any path that has one. DFT didn't test that.", "reaction_energy_eV": {"rev-vdW-DF2": -2.21, "r²SCAN+rVV10": -2.31, "optB88-vdW": -2.1, "RPBE": -1.96}}, {"step": "2 Br* → Br2(g)", "times": "3/2", "note": "No minimum was found for Br2*, whose pieces stand for it.", "rev-vdW-DF2": [4.47, 4.47, -31.1, -23.0, -17.3], "r²SCAN+rVV10": [4.78, 4.78, -34.5, -25.8, -19.7], "optB88-vdW": [4.5, 4.5, -31.5, -23.3, -17.6], "RPBE": [3.56, 3.56, -21.4, -15.0, -10.5], "log10_prefactor": 16.3}]}, {"dose": "SiHCl3", "sum": "5/4 Mo3Si(s) + SiHCl3(g) → 3/4 Mo5Si3(s) + 1/2 H2(g) + 3 Cl*", "steps": [{"step": "SiHCl3(g) → SiHCl3*", "rev-vdW-DF2": [-0.38, 0.0, 4.8, 4.8, 4.8], "r²SCAN+rVV10": [-0.41, 0.0, 4.8, 4.8, 4.8], "optB88-vdW": [-0.47, 0.0, 4.8, 4.8, 4.8], "RPBE": [0.36, 0.36, -2.3, -1.4, -0.7]}, {"step": "SiHCl3* → SiCl3* + H*", "rev-vdW-DF2": [-1.29, 0.08, 11.5, 11.7, 11.7], "r²SCAN+rVV10": [-1.29, 0.06, 11.7, 11.8, 11.8], "optB88-vdW": [-1.19, 0.11, 11.2, 11.4, 11.5], "RPBE": [-0.89, 0.22, 10.0, 10.4, 10.6], "bonds_at_the_saddle": "Si–H 1.55 Å", "log10_prefactor": 12.3}, {"step": "SiCl3* → SiCl2* + Cl*", "rev-vdW-DF2": [-0.82, 0.31, 9.6, 10.2, 10.6], "r²SCAN+rVV10": [-0.86, 0.33, 9.4, 10.0, 10.5], "optB88-vdW": [-0.83, 0.32, 9.5, 10.1, 10.5], "RPBE": [-0.8, 0.19, 10.9, 11.2, 11.5], "bonds_at_the_saddle": "Si–Cl 2.43 Å", "log10_prefactor": 12.9}, {"step": "SiCl2* → SiCl* + Cl*", "rev-vdW-DF2": [-0.33, 0.77, 4.4, 5.8, 6.8], "r²SCAN+rVV10": [-0.36, 0.87, 3.3, 4.9, 6.1], "optB88-vdW": [-0.3, 0.8, 4.1, 5.6, 6.6], "RPBE": [-0.22, 0.88, 3.2, 4.8, 6.0], "bonds_at_the_saddle": "Si–Cl 3.04 Å", "log10_prefactor": 12.6}, {"step": "SiCl* → Cl* + Si*", "rev-vdW-DF2": [-0.14, 0.93, 2.8, 4.6, 5.8], "r²SCAN+rVV10": [-0.13, 1.09, 1.2, 3.2, 4.6], "optB88-vdW": [-0.09, 0.94, 2.7, 4.5, 5.7], "RPBE": [0.01, 0.93, 2.9, 4.6, 5.8], "bonds_at_the_saddle": "Si–Cl 2.17 Å", "log10_prefactor": 12.8}, {"step": "2 H* → H2*", "times": "1/2", "note": "Its top is the highest of several saddles.", "rev-vdW-DF2": [1.01, 1.18, 2.1, 4.3, 6.0], "r²SCAN+rVV10": [1.17, 1.29, 0.9, 3.4, 5.2], "optB88-vdW": [0.96, 1.14, 2.5, 4.7, 6.3], "RPBE": [0.86, 1.11, 2.8, 5.0, 6.5], "bonds_at_the_saddle": "H–H 0.76 Å", "log10_prefactor": 14.8}, {"step": "H2* → H2(g)", "times": "1/2", "rev-vdW-DF2": [0.06, 0.06, 11.4, 11.4, 11.3], "r²SCAN+rVV10": [0.05, 0.05, 11.5, 11.4, 11.4], "optB88-vdW": [0.07, 0.07, 11.3, 11.2, 11.2], "RPBE": [-0.01, 0.0, 12.2, 12.0, 11.8], "log10_prefactor": 11.9}, {"step": "5/4 Mo3Si(s) + Si* → 3/4 Mo5Si3(s)", "reaction_energy_eV": {"rev-vdW-DF2": -0.93, "r²SCAN+rVV10": -1.01, "optB88-vdW": -0.9, "RPBE": -0.94}}]}, {"dose": "H2", "sum": "3/4 Mo5Si3(s) + 3 MoBr3* + 6 H2(g) + 3 Cl* → 9/4 Mo3Si(s) + 9 HBr(g) + 3 HCl(g)", "steps": [{"step": "MoBr3* → MoBr2* + Br*", "times": "3", "rev-vdW-DF2": [-0.35, 0.46, 7.3, 8.1, 8.7], "r²SCAN+rVV10": [-0.41, 0.45, 7.4, 8.2, 8.8], "optB88-vdW": [-0.33, 0.49, 7.0, 7.9, 8.6], "RPBE": [-0.2, 0.5, 6.9, 7.8, 8.5], "bonds_at_the_saddle": "Mo–Br 4.01 Å", "log10_prefactor": 12.2}, {"step": "MoBr2* → MoBr* + Br*", "times": "3", "rev-vdW-DF2": [0.49, 1.37, -1.7, 0.8, 2.6], "r²SCAN+rVV10": [0.52, 1.46, -2.7, 0.0, 1.9], "optB88-vdW": [0.46, 1.36, -1.6, 0.9, 2.7], "RPBE": [0.39, 1.13, 0.9, 3.0, 4.5], "bonds_at_the_saddle": "Mo–Br 3.88 Å", "log10_prefactor": 12.9}, {"step": "H2(g) → H2*", "times": "6", "rev-vdW-DF2": [-0.06, 0.0, 5.8, 5.7, 5.7], "r²SCAN+rVV10": [-0.05, 0.0, 5.8, 5.7, 5.7], "optB88-vdW": [-0.07, 0.0, 5.8, 5.7, 5.7], "RPBE": [0.01, 0.01, 5.8, 5.7, 5.7]}, {"step": "3/4 Mo5Si3(s) → 5/4 Mo3Si(s) + Si*", "reaction_energy_eV": {"rev-vdW-DF2": 0.93, "r²SCAN+rVV10": 1.01, "optB88-vdW": 0.9, "RPBE": 0.94}}, {"step": "MoBr* → Mo* + Br*", "times": "3", "rev-vdW-DF2": [0.52, 1.34, -1.3, 1.1, 2.9], "r²SCAN+rVV10": [0.58, 1.43, -2.3, 0.3, 2.2], "optB88-vdW": [0.5, 1.32, -1.1, 1.3, 3.1], "RPBE": [0.45, 1.15, 0.7, 2.8, 4.3], "bonds_at_the_saddle": "Mo–Br 3.49 Å", "log10_prefactor": 12.9}, {"step": "H2* → 2 H*", "times": "6", "note": "Its top is the highest of several saddles.", "rev-vdW-DF2": [-1.01, 0.17, 9.3, 9.6, 9.8], "r²SCAN+rVV10": [-1.17, 0.12, 9.8, 10.1, 10.2], "optB88-vdW": [-0.96, 0.18, 9.2, 9.5, 9.8], "RPBE": [-0.86, 0.25, 8.5, 8.9, 9.2], "bonds_at_the_saddle": "H–H 0.76 Å", "log10_prefactor": 11.1}, {"step": "Br* + H* → HBr*", "times": "9", "note": "Its lowest proposed path had no saddle. Any further barrier is the height of a pose on that path over the lowest one.", "rev-vdW-DF2": [2.02, 2.02, -7.0, -3.2, -0.5], "r²SCAN+rVV10": [2.17, 2.17, -8.5, -4.5, -1.6], "optB88-vdW": [2.01, 2.01, -6.9, -3.1, -0.4], "RPBE": [1.81, 1.81, -4.7, -1.3, 1.1], "log10_prefactor": 14.6}, {"step": "HBr* → HBr(g)", "times": "9", "rev-vdW-DF2": [0.31, 0.31, 11.2, 11.7, 12.1], "r²SCAN+rVV10": [0.31, 0.31, 11.2, 11.7, 12.1], "optB88-vdW": [0.34, 0.34, 10.8, 11.4, 11.8], "RPBE": [-0.08, 0.0, 13.0, 13.1, 13.1], "log10_prefactor": 14.4}, {"step": "Cl* + H* → HCl*", "times": "3", "rev-vdW-DF2": [1.91, 1.99, -6.9, -3.3, -0.7], "r²SCAN+rVV10": [2.05, 2.12, -8.4, -4.5, -1.8], "optB88-vdW": [1.91, 2.0, -7.1, -3.5, -0.9], "RPBE": [1.59, 1.82, -5.1, -1.8, 0.5], "bonds_at_the_saddle": "Cl–H 1.41 Å", "log10_prefactor": 14.2}, {"step": "HCl* → HCl(g)", "times": "3", "rev-vdW-DF2": [0.24, 0.24, 11.7, 12.0, 12.2], "r²SCAN+rVV10": [0.24, 0.24, 11.7, 12.0, 12.2], "optB88-vdW": [0.28, 0.28, 11.3, 11.7, 11.9], "RPBE": [-0.02, 0.0, 13.0, 13.1, 13.1], "log10_prefactor": 14.1}, {"step": "Mo* → Mo(s)", "times": "3", "reaction_energy_eV": {"rev-vdW-DF2": -1.62, "r²SCAN+rVV10": -1.6, "optB88-vdW": -1.6, "RPBE": -1.41}}, {"step": "3 Mo(s) + Si* → Mo3Si(s)", "reaction_energy_eV": {"rev-vdW-DF2": -1.43, "r²SCAN+rVV10": -1.61, "optB88-vdW": -1.33, "RPBE": -1.43}}]}]}, "competing_reactions": {"fastest_steps_of_each_reactant_and_ligand": {"MoBr4*": [{"step": "MoBr4* + Si* → MoBr3* + SiBr*", "note": "Its top isn't a converged saddle, but is held where a learned potential's was.", "rev-vdW-DF2": [-1.95, 0.0, 13.0, 13.1, 13.1], "r²SCAN+rVV10": [-2.05, 0.0, 13.0, 13.1, 13.1], "optB88-vdW": [-1.9, 0.0, 13.0, 13.1, 13.1], "RPBE": [-1.86, 0.0, 13.0, 13.1, 13.1], "log10_prefactor": 13.1}, {"step": "MoBr4* → MoBr3* + Br*, with no saddle by assumption", "values": "as above"}, {"step": "MoBr4* → MoBr3* + Br*", "note": "Its lowest proposed path had no saddle. Any further barrier is the height of a pose on that path over the lowest one.", "rev-vdW-DF2": [-2.21, 0.36, 9.0, 9.8, 10.3], "r²SCAN+rVV10": [-2.31, 0.28, 9.9, 10.5, 10.9], "optB88-vdW": [-2.1, 0.41, 8.5, 9.3, 9.9], "RPBE": [-1.96, 0.69, 5.6, 6.9, 7.9], "log10_prefactor": 12.9}, {"step": "MoBr4* → MoBr4(g)", "rev-vdW-DF2": [3.17, 3.17, -14.7, -9.0, -5.0], "r²SCAN+rVV10": [3.04, 3.04, -13.2, -7.8, -4.0], "optB88-vdW": [3.13, 3.13, -14.2, -8.6, -4.7], "RPBE": [1.44, 1.44, 3.8, 6.2, 7.9], "log10_prefactor": 18.9}], "SiHCl3*": [{"step": "SiHCl3* → SiHCl3(g)", "rev-vdW-DF2": [0.38, 0.38, 12.2, 12.8, 13.1], "r²SCAN+rVV10": [0.41, 0.41, 12.0, 12.6, 12.9], "optB88-vdW": [0.47, 0.47, 11.3, 12.0, 12.5], "RPBE": [-0.36, 0.0, 13.0, 13.1, 13.1], "log10_prefactor": 16.1}, {"step": "SiHCl3* → SiCl3* + H*", "values": "as above"}, {"step": "SiHCl3* → SiHCl2* + Cl*", "rev-vdW-DF2": [-2.0, 0.32, 8.6, 9.2, 9.6], "r²SCAN+rVV10": [-2.05, 0.39, 7.9, 8.6, 9.1], "optB88-vdW": [-1.91, 0.4, 7.8, 8.5, 9.0], "RPBE": [-1.6, 0.69, 4.7, 5.9, 6.8], "bonds_at_the_saddle": "Si–Cl 2.28 Å", "log10_prefactor": 12.0}], "H2*": [{"step": "H2* → H2(g)", "values": "as above"}, {"step": "H2* → 2 H*", "values": "as above"}, {"step": "H2* + Br* → HBr* + H*", "note": "Its top is the highest of several saddles.", "rev-vdW-DF2": [1.01, 1.52, -5.8, -3.2, -1.4], "r²SCAN+rVV10": [1.0, 1.53, -6.0, -3.3, -1.5], "optB88-vdW": [1.05, 1.55, -6.2, -3.5, -1.6], "RPBE": [0.95, 1.47, -5.3, -2.8, -1.0], "bonds_at_the_saddle": "H–H 1.15 Å, H–Br 1.57 Å", "log10_prefactor": 10.1}]}, "the_precursor_alone": {"about": "One dose and purge of the precursor on the clean face at 400 °C, in rev-vdW-DF2's simulation.", "gases_given_off_less_taken_up_per_nm2": {"MoBr4(g)": -3.5, "MoBr3(g)": 0.56, "SiBr2(g)": 0.36, "Br2(g)": 0.0088}, "left_on_each_nm2": {"MoBr3*": 3.0, "SiBr2*": 1.3, "Br*": 0.079}, "doubt": "For its gases to leave at 400 °C, the model's crowding has to weaken their binding: MoBr3's by at least 2.6 eV. On a real face they may stay, or react in another way.", "one_of_its_routes": "3/8 Mo5Si3(s) + MoBr4(g) → 5/8 Mo3Si(s) + MoBr3* + 1/2 SiBr2*", "steps": [{"step": "MoBr4(g) → MoBr4*", "values": "as above"}, {"step": "MoBr4* → MoBr3* + Br*, with no saddle by assumption", "values": "as above"}, {"step": "3/4 Mo5Si3(s) → 5/4 Mo3Si(s) + Si*", "times": "1/2", "values": "as above"}, {"step": "Br* + Si* → SiBr*", "times": "1/2", "rev-vdW-DF2": [0.26, 1.01, 2.1, 3.9, 5.3], "r²SCAN+rVV10": [0.26, 1.18, 0.2, 2.4, 4.0], "optB88-vdW": [0.2, 0.95, 2.7, 4.5, 5.7], "RPBE": [0.1, 1.1, 1.1, 3.1, 4.6], "bonds_at_the_saddle": "Si–Br 2.64 Å", "log10_prefactor": 12.8}, {"step": "SiBr* + Br* → SiBr2*", "times": "1/2", "rev-vdW-DF2": [0.48, 1.05, 1.7, 3.6, 5.0], "r²SCAN+rVV10": [0.52, 1.16, 0.5, 2.6, 4.1], "optB88-vdW": [0.44, 1.04, 1.8, 3.7, 5.1], "RPBE": [0.39, 1.02, 2.0, 3.9, 5.2], "bonds_at_the_saddle": "Br–Si 2.74 Å", "log10_prefactor": 12.9}]}, "by_thermodynamics": {"about": "Each reactant's most favourable overall reaction by itself or with the film, whatever its rate, among the calculated solids and this network's gases, by rev-vdW-DF2's free energy at 300 °C.", "MoBr4": {"reaction": "Mo5Si3(s) + MoBr4(g) → 2 Mo3Si(s) + SiBr4(g)", "electronic energy, and free energy at 200, 300 and 400 °C with each gas at 1 bar, in eV": {"rev-vdW-DF2": [-1.4, -1.19, -1.15, -1.11], "r²SCAN+rVV10": [-1.17, -0.96, -0.91, -0.87], "optB88-vdW": [-1.31, -1.1, -1.06, -1.01], "RPBE": [-1.0, -0.79, -0.75, -0.7]}, "agreement": "The functionals agree on the sign at 300 °C, where they differ by up to 0.40 eV, or 41% of its mean size."}, "SiHCl3": {"reaction": "0.03571 Mo5Si3(s) + SiHCl3(g) → 0.1786 MoSi2(s) + 3/4 SiCl4(g) + 1/2 H2(g)", "electronic energy, and free energy at 200, 300 and 400 °C with each gas at 1 bar, in eV": {"rev-vdW-DF2": [-0.14, -0.2, -0.21, -0.22], "r²SCAN+rVV10": [-0.15, -0.21, -0.22, -0.23], "optB88-vdW": [-0.09, -0.15, -0.16, -0.17], "RPBE": [-0.06, -0.12, -0.13, -0.14]}, "agreement": "The functionals agree on the sign at 300 °C, where they differ by up to 0.09 eV, or 50% of its mean size."}, "H2": "none"}, "decomposition_in_the_gas": {"method": "Single points in Gaussian bases in our DFT code, on PBE0-D3(BJ) structures, for the single steps that a search with the learned potential OrbMol-v2 found likeliest. Saddles have transition-state theory's rates, and bonds that break without one a ceiling, from rejoining at every collision. The rates are for 10 Pa of the vapour in 100 Pa of N2, and are forward ones alone, so less is lost where the products rejoin. Surfaces, chains and routes of several steps aren't counted, and can be far faster. Against 5 measured rates of silanes' and aluminium alkyls' eliminations at high pressure, the rates were off by a mean factor of 18.1 in ωB97M-V, 19.8 in PBE0-D3(BJ) and 86.0 in r²SCAN-D4. As free-energy barriers, in ωB97M-V, 8 differences between them of over 0.2 eV (0.68 on average) were 29% off, and 100% had the right sign. So ωB97M-V missed our pass mark (tenfold, with differences under 50% off and 85% right in sign). No transition metal's rate was checked, nor the slowing at low pressure. These rates aren't in the simulation.", "MoBr4": {"fastest_at_400_°C": "MoBr4 → MoBr3 + Br", "log10 of a ceiling on the calculated channels' forward rate per second at 200, 300 and 400 °C": {"ωB97M-V": [-12.1, -7.7, -4.7], "PBE0-D3(BJ)": [-14.4, -9.6, -6.3], "r²SCAN-D4": [-16.7, -11.4, -7.8], "ωB97M(2)": [-14.8, -9.8, -6.5], "CCSD(T)": [-13.7, -9.0, -5.8]}}, "SiHCl3": {"fastest_at_400_°C": "SiHCl3 → SiCl2 + HCl", "log10 of the calculated channels' forward rate per second at 200, 300 and 400 °C": {"ωB97M-V": [-18.0, -12.5, -8.6], "PBE0-D3(BJ)": [-16.2, -11.0, -7.4], "r²SCAN-D4": [-15.6, -10.5, -7.0], "ωB97M(2)": [-18.8, -13.1, -9.2], "CCSD(T)": [-18.4, -12.8, -8.9]}}, "H2": {"fastest_at_400_°C": "H2 → 2 H", "log10 of a ceiling on the calculated channels' forward rate per second at 200, 300 and 400 °C": {"ωB97M-V": [-39.8, -31.6, -25.8], "PBE0-D3(BJ)": [-38.0, -30.1, -24.5], "r²SCAN-D4": [-39.4, -31.3, -25.6], "ωB97M(2)": [-39.8, -31.6, -25.8], "CCSD(T)": [-40.2, -31.9, -26.1]}}}}, "simulated_growth": {"about": "Simulated every 25 °C. Growth is the metal's atoms a nm² in the last cycle, and counts from 0.15. It's unlimited, as in chemical vapour deposition, if it's over 30 or if a dose of the precursor by itself still deposits over a quarter as much after 200 to 1,900 s of it, on the shared steps, which lack any traps or routes that this cycle's add. That deposit may then still be changing, by tenfold or more. What one reactant deposits otherwise is named at about that share, and etching is a net loss of the metal. Such rates assume an endless supply of gas. Self-limited growth needn't be saturated, since the cycle may clear the residues that stop a reactant by itself. A window is where growth is self-limited, the metal's share of the deposit is within 9 at.% of the film's, the precursor doesn't go on depositing with its residues, and no foreign solid is named. One is named only if it's favoured at the end of every dose (in unlimited growth, of the precursor's), among the elements and the incomplete set of compounds, nearly all binary, that were calculated. The face also has to hold over one atom a nm² of each of its foreign elements, even if only in whole ligands, so a solid may be favoured within a window too. Of several, the one that gains most for each of its atoms is named, though another may be more stable. All four functionals put every checked deposition from a halide, a carbonyl or RuO4 too far uphill, by about half of its enthalpy's mean size, so a lack of growth, or etching, may be false even where they agree.", "doubt": "Any metal from the precursor by itself grows at this compound face's rates, though it would soon cover the face, so such growth may be false. MoBr3 leaves as fast as its vapour pressure in the model allows at 350 to 400 °C in rev-vdW-DF2; 400 to 425 °C in r²SCAN+rVV10; 375 to 400 °C in optB88-vdW. That rate is an upper bound, and the pressure can be several powers of ten off, so any etching, onset or end of growth there is unsure.", "rev-vdW-DF2": {"outcomes": {"50 to 400 °C": "no growth of Mo5Si3", "425 to 550 °C": "self-limited growth, off the film's composition", "575 °C": "no growth of Mo5Si3", "600 to 625 °C": "etching", "650 °C": "etching; a dose converts or removes nearly all of the main solid within reach, so the amounts may depend on that assumed depth"}, "°C": [100, 150, 200, 250, 300, 350, 400], "Mo in a cycle": [0, 0, 0, 0, 0, 0, 0.075], "Si in a cycle": [0, 0, 0, 0, 0.01, 0, 0.038], "Mo from the precursor alone": [0, 0, 0, 0, 0, 0, 0], "at_400_°C_where_the_cycles_give_no_growth": {"left_on_each_nm2": {"Cl*": 2.4, "MoBr3*": 2.2, "MoBr2*": 0.75, "Br*": 0.1}, "most_limiting_step": "Br* + H* → HBr*, in the dose and purge of H2. Its barrier on the bare face is 2.02 eV. Made ten times faster both ways, it raises the growth a few cycles later from 0.075 to 2, the most of 13 tried that pile up no residue. Over the last 20 of 200 more cycles the mean growth is 2 with that haste, and 0.075 without."}}, "r²SCAN+rVV10": {"outcomes": {"50 °C": "no growth of Mo5Si3, with solid MoBr2 favoured", "75 to 125 °C": "no growth of Mo5Si3", "150 to 175 °C": "no growth of Mo5Si3, with solid MoBr2 favoured", "200 to 425 °C": "no growth of Mo5Si3", "450 °C": "self-limited growth", "475 to 550 °C": "self-limited growth, off the film's composition", "575 °C": "unlimited growth, off the film's composition", "600 °C": "etching", "625 to 650 °C": "etching; a dose converts or removes nearly all of the main solid within reach, so the amounts may depend on that assumed depth"}, "°C": [100, 150, 200, 250, 300, 350, 400], "Mo in a cycle": [0, 0, 0, 0, 0, 0, 0.018], "Si in a cycle": [0, 0, 0, 0, 0, 0, 0.03], "Mo from the precursor alone": [0, 0, 0, 0, 0, 0, 0], "at_400_°C_where_the_cycles_give_no_growth": {"left_on_each_nm2": {"Cl*": 2.9, "MoBr3*": 2.5, "MoBr2*": 0.42}, "most_limiting_step": "Br* + H* → HBr*, in the dose and purge of H2. Its barrier on the bare face is 2.17 eV. Made ten times faster both ways, it raises the growth a few cycles later from 0.018 to 0.41, the most of 16 tried that pile up no residue. Over the last 20 of 200 more cycles the mean growth is 0.41 with that haste, and 0.018 without."}}, "optB88-vdW": {"outcomes": {"50 to 375 °C": "no growth of Mo5Si3", "400 to 525 °C": "self-limited growth, off the film's composition", "550 °C": "no growth of Mo5Si3", "575 °C": "etching", "600 to 650 °C": "etching; a dose converts or removes nearly all of the main solid within reach, so the amounts may depend on that assumed depth"}, "°C": [100, 150, 200, 250, 300, 350, 400], "Mo in a cycle": [0, 0, 0, 0, 0, 0, 0.31], "Si in a cycle": [0, 0, 0, 0, 0, 0, 0.1], "Mo from the precursor alone": [0, 0, 0, 0, 0, 0, 0], "at_375_°C_where_the_cycles_give_no_growth": {"left_on_each_nm2": {"Cl*": 3.0, "MoBr3*": 2.7, "MoBr2*": 0.25}, "most_limiting_step": "Br* + H* → HBr*, in the dose and purge of H2. Its barrier on the bare face is 2.01 eV. Made ten times faster both ways, it raises the growth a few cycles later from 0.033 to 0.5, the most of 15 tried that pile up no residue. Over the last 20 of 200 more cycles the mean growth is 0.5 with that haste, and 0.033 without."}}, "RPBE": {"outcomes": {"50 to 275 °C": "no growth of Mo5Si3", "300 to 400 °C": "self-limited growth, off the film's composition", "425 to 450 °C": "no growth of Mo5Si3", "475 to 525 °C": "etching", "550 to 650 °C": "etching; a dose converts or removes nearly all of the main solid within reach, so the amounts may depend on that assumed depth"}, "°C": [100, 150, 200, 250, 300, 350, 400], "Mo in a cycle": [0, 0, 0, 0, 0.32, 0.5, 0.32], "Si in a cycle": [0, 0, 0, 0, 0, 0.024, 0.066], "Mo from the precursor alone": [0, 0, 0, 0, 0, 0.0055, 0], "at_275_°C_where_the_cycles_give_no_growth": {"left_on_each_nm2": {"MoBr3*": 2.5, "Cl*": 1.1, "MoBr2*": 0.34, "Br*": 0.14}, "most_limiting_step": "Br* + H* → HBr*, in the dose and purge of H2. Its barrier on the bare face is 1.81 eV. Made ten times faster both ways, it raises the growth a few cycles later from 0.017 to 0.14, the most of 17 tried that pile up no residue. Over the last 20 of 200 more cycles the mean growth is 0.14 with that haste, and 0.017 without."}}, "rev-vdW-DF2, if every adsorbate crowds every other": {"50 to 125 °C": "no growth of Mo5Si3, with solid MoBr2 favoured", "150 to 450 °C": "no growth of Mo5Si3", "475 to 575 °C": "self-limited growth, off the film's composition", "600 to 650 °C": "unlimited growth, off the film's composition"}, "rev-vdW-DF2, if a metal atom can join or leave the film with one halogen, as at a kink": {"50 to 275 °C": "no growth of Mo5Si3", "300 to 450 °C": "self-limited growth, off the film's composition", "475 to 650 °C": "unlimited growth, off the film's composition"}}, "one_simulated_cycle": {"about": "Cycle 10 of rev-vdW-DF2's simulation at 425 °C, on each nm². Only the largest amounts are given.", "doses": [{"dose": "MoBr4", "gases_given_off_less_taken_up": {"MoBr4(g)": -1.9, "Br2(g)": 1.5, "MoBr3(g)": 0.12, "SiBr2(g)": 0.028, "SiBr4(g)": 0.012, "Br(g)": 0.0077}, "left_after_its_purge": {"MoBr3*": 3.0, "Cl*": 1.6}, "change_in_solids": {"Mo(s)": 0.12, "Mo3Si(s)": -0.043}}, {"dose": "SiHCl3", "gases_given_off_less_taken_up": {"SiHCl3(g)": -3.6, "SiCl2(g)": 3.0, "H2(g)": 1.6, "HCl(g)": 0.29, "SiBr2(g)": 0.011, "HBr(g)": 0.0085}, "left_after_its_purge": {"Cl*": 6.0, "MoBr3*": 2.9}, "change_in_solids": {"Mo(s)": -1.5, "Mo3Si(s)": 0.41, "Mo5Si3(s)": 0.055}}, {"dose": "H2", "gases_given_off_less_taken_up": {"HCl(g)": 4.4, "H2(g)": -4.3, "HBr(g)": 4.2}, "left_after_its_purge": {"Br*": 1.9, "Cl*": 1.6, "MoBr2*": 0.69, "MoBr3*": 0.48}, "change_in_solids": {"Mo(s)": 1.6, "Mo3Si(s)": 0.17, "Mo5Si3(s)": -0.055}}]}, "simulated_window_up_to_400_°C": {"rev-vdW-DF2": "none", "r²SCAN+rVV10": "none", "optB88-vdW": "none", "RPBE": "none", "agreement": "No functional has one.", "rev-vdW-DF2, if every adsorbate crowds every other": "none", "rev-vdW-DF2, if a metal atom can join or leave the film with one halogen, as at a kink": "none", "self-limited growth, without the window's other conditions": {"rev-vdW-DF2": "none", "r²SCAN+rVV10": "none", "optB88-vdW": "400 °C", "RPBE": "300 to 400 °C"}}}